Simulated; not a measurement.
{"formula": "SrPdIn2", "space_group": "Cmcm", "property": "electron–phonon coupling and superconductivity", "method": {"name": "Harmonic phonons and their coupling to the electrons by linear response in r²SCAN, without spin–orbit coupling, and then the isotropic Eliashberg equations, with an assumed μ* of 0.13, the conventional value (arXiv:cond-mat/9604124), which we take at the phonons' root mean square energy", "program": "dft", "known_error": "In our tests on 39 superconductors it gave 0.3 to 5.5 times the measured transition temperature, and typically 1.3 times, on 20 its λ was typically 1.5 times the value inferred from experiment, and a few metals that hardly superconduct, or don't, got transitions of up to 12 K."}, "notes": ["The mesh of phonons stands for a supercell 11 Å wide. The electrons' smearing of 0.4 eV, with which the phonons were calculated, can hide a weak charge-density wave. For the sums over the Fermi surface, the phonons and their coupling were interpolated onto a much denser mesh.", "A transition temperature of zero means that none was found down to 0.1 K."], "caution": "Some of these results are doubtful; see the notes after them.", "structure": {"cell": {"a": 4.53, "b": 11.004, "c": 7.934}, "sites": [["Sr", "4c", 0, 0.0592, 0.25], ["Pd", "4c", 0, 0.78, 0.25], ["In", "8f", 0, 0.3461, 0.0548]], "relaxed_in": "r²SCAN", "starting_structure": "a calculated one from the Materials Project"}, "values": {"electron_phonon_coupling_lambda": 0.37, "lambda_by_the_element_that_moves": {"Sr": 0.09, "Pd": 0.08, "In": 0.2}, "three_lowest_branches_share_of_lambda_percent": 32, "most_strongly_coupled_share_of_the_zone_that_gives_half_of_lambda_percent": 47, "superconducting_temperature_K": 0.0, "superconducting_temperature_at_other_mu_star_K": {"0.10": 0.23, "0.16": 0}, "superconducting_temperature_anisotropic_K": 0.0, "sommerfeld_coefficient_with_phonon_enhancement_mJ_per_K2_per_mol_of_formula_units": 5.4, "states_of_both_spins_at_fermi_level_per_eV_per_atom": 0.42, "plasma_energy_eV": 4.4, "root_mean_square_fermi_speed_1e6_m_per_s": 0.66, "coupling_weighted_logarithmic_mean_phonon_energy_meV": 9.3, "coupling_weighted_root_mean_square_phonon_energy_meV": 11, "lambda_times_mean_square_phonon_energy_meV2": 45, "phonon_energy_below_which_half_of_lambda_lies_meV": 9.7, "highest_phonon_energy_meV": 20}, "ground_state": {"method": "r²SCAN", "program": "dft", "energy_above_hull_meV_per_atom": 0, "magnetic_order": "none"}, "notes_on_the_results": {"notes": ["With an eighth of the points on the mesh for the Fermi surface, λ comes out within 1%. The full mesh's density of states is within 3% of the converged one. The phonons' own mesh wasn't refined. At q = (0, 0, 0.5), q = (0, 1, 0), q = (0.5, 0.5, 0) and q = (0.5, 0.5, 0.5) in the reciprocal axes of the cell that is given, where a distortion would double the primitive cell, the phonons are merely interpolated, so an instability there could be missed."]}, "run_times": {"this_property": ["r²SCAN single point, 2 runs (8 atoms): 8 s (48 k-points) and 29 s (480 k-points) on 4 vCPUs (Intel Xeon).", "r²SCAN relaxation, 2 runs (8 atoms, 5 steps): 12 s (480 k-points) and 15 s (240 k-points) on 16 vCPUs (AMD EPYC).", "r²SCAN DFPT electron–phonon coupling with its ground state, Boltzmann resistivity and Eliashberg equations (8 atoms, 162 k-points, 6-point q-mesh, 3,072-point fine k- and q-mesh): 41 min on 60 vCPUs (Intel Xeon).", "Together these used 42 vCPU-hours."]}}